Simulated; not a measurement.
{"formula": "Zr5Si3", "space_group": "P6_3/mcm", "property": "sound speeds, the Debye temperature, and rough estimates of the thermal conductivity", "method": {"name": "Christoffel's equation for sound, starting from the crystal as relaxed in r²SCAN+rVV10", "program": "dft", "run_in": "r²SCAN+rVV10", "by_quantity": ["Debye temperature, longitudinal speed of sound, transverse speed of sound: r²SCAN+rVV10, from the elastic constants"], "in_general": "The elastic constants, from strained cells in the ground state's own method, give the speeds and the Debye temperature. Cahill's model gives the conductivity of a glass, and Slack's formula a rough one for the crystal, with no scattering calculated and the anharmonicity guessed from Poisson's ratio. In our test on 51 measured crystals, with r²SCAN's elastic constants, Slack's was typically off by a factor of 2.6, either way. The ground state's own program gives the stresses. Our own scripts fit the elastic constants to them, and apply the published formulas."}, "values": {"longitudinal_sound_speed_of_a_polycrystal_in_km/s": 6.61, "shear_sound_speed_of_a_polycrystal_in_km/s": 3.92, "Debye_mean_of_the_sound_speeds_in_km/s": 4.34, "highest_sound_speed_in_any_direction_in_km/s": 6.85, "lowest_sound_speed_in_any_direction_in_km/s": 3.78, "acoustic_impedance_of_a_polycrystal_in_MRayl": 38.7, "Debye_temperature_from_the_elastic_constants_in_K": 483, "least_lattice_thermal_conductivity_at_300_K_by_Cahill's_model_in_W/(m_K)": 0.97, "lattice_thermal_conductivity_at_300_K_by_Slack's_formula_in_W/(m_K)": null}, "structure": {"cell": {"a": 7.981, "c": 5.556}, "sites": [["Zr", "4d", "1/3", "2/3", 0], ["Zr", "6g", 0.2538, 0, 0.25], ["Si", "6g", 0.6111, 0, 0.25]], "relaxed_in": "r²SCAN+rVV10", "starting_structure": "a measured one from the Crystallography Open Database"}, "notes_on_the_results": {"notes": ["Sound, from the elastic constants by the DFT code's r²SCAN+rVV10: in a polycrystal 6.61 km/s lengthwise and 3.92 in shear, from a bulk modulus of 136 GPa, a shear modulus of 90.2 GPa and a density of 5.86 g/cm³. Its acoustic impedance is 38.7 MRayl.", "The three waves' speeds in km/s are 6.85, 3.91 and 3.78 along a; 6.55, 3.78 and 3.78 along c. Over all directions they range from 3.78 to 6.85.", "Debye temperature: 483 K, from a mean speed of 4.34 km/s, which is over the single crystal's directions and weights the slowest waves most.", "Cahill's model gives 0.97 W/(m K) at 300 K for the conductivity that its lattice would have as a glass, which is roughly the least that it could have.", "In r²SCAN+rVV10 it is a metal, whose electrons carry and scatter heat, so Slack's estimate is left out."]}, "run_times": {"this_calculation": ["r²SCAN+rVV10 relaxation in a fixed cell for the elastic constants, 4 runs (16 atoms, 972 k-points): from 56 s (4 steps) to 1.9 min (5 steps) on 16 vCPUs (AMD EPYC), summing to 5.6 min."]}}